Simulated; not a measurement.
{"formula": "RuNb3S6", "space_group": "P6_322", "property": "surface energy and work function", "of": {"face": "(0 0 0 1)", "termination": "half a plane of Ru, with 3 S at 1.41 Å beneath it as cut"}, "method": {"name": "r²SCAN on a slab", "program": "dft", "known_error": "In our r²SCAN tests on four faces of Fe and Ni, work functions were 0.25 to 1.0 eV too low, and Fe's mean surface energy matched measurement; other magnets' are untested."}, "notes": ["The slab was started in the crystal's magnetic order, and no other was tried at the face.", "The surface stress is rough: in our test on one face of a metal, it went from 0.8 to 1.9 N/m with the mesh and the thickness.", "The cut leaves half of one plane on each side, and a face that ends in a whole plane can have very different values.", "The cut breaks 10.3 Ru–S (2.39 Å) and 3.4 Ru–Nb (3.01 Å) bonds per nm², for the two new faces together.", "The slab is bare and stoichiometric. A learned potential (PET-OMat) chose its cut and starting positions, from which r²SCAN relaxed it. A reconstruction may have been missed, and no other thickness was tried."], "caution": "The crystal's structure or ground state is in some doubt; see the notes after the results.", "structure": {"cell": {"a": 5.789, "c": 11.918}, "sites": [["Ru", "2c", "1/3", "2/3", 0.25], ["Nb", "2a", 0, 0, 0], ["Nb", "4f", "1/3", "2/3", 0.5029], ["S", "12i", 0.002, 0.3342, 0.3688]], "relaxed_in": "r²SCAN", "starting_structure": "a calculated one from the Open Quantum Materials Database", "slab": {"atoms": 40, "thickness_A": 11.9, "surface_cell": {"a": 5.79, "b": 10.03, "gamma": 90.0}}}, "values": {"surface_energy_J_per_m2": 0.92, "work_function_eV": 4.59, "tensile_surface_stress_averaged_over_directions_N_per_m": -0.4, "outer_atoms_move_out_from_slab_middle_A": {"Ru": -0.19}}, "ground_state": {"method": "r²SCAN", "program": "dft", "energy_above_hull_meV_per_atom": 0, "magnetic_order": "antiferromagnetic"}, "notes_on_the_results": {"notes": ["Another cut of this face gives 0.98 J/m², as the mean of its two sides.", "The remaining notes are on the crystal's structure and ground state.", "Only some starts reach its moments, and DFT often gives such a metal moments that the real one lacks, so this one's may not be real."]}, "run_times": {"this_property": ["The learned potential PET-OMat, first guess at the structure, which DFT may not use (20 atoms): 13 s on 4 vCPUs (AMD EPYC).", "The learned potential PET-OMat, screening and relaxations of candidate slabs, 4 runs: from 44 s (at most 96 atoms, 1 face) to 3.0 min (at most 96 atoms, 8 faces) on 16 vCPUs (AMD EPYC), summing to 7.0 min.", "r²SCAN relaxation in a fixed cell, 8 runs (spin-polarised, cell with vacuum): from 45 s (20 atoms, 49 k-points, 5 steps) to 15 min (60 atoms, 28 k-points, 8 steps) on 16 vCPUs (Intel Xeon), summing to 68 min.", "r²SCAN single point, 15 runs: from 33 s (20 atoms, 100 k-points, spin-polarised, cell with vacuum) to 16 min (60 atoms, 50 k-points, spin-polarised, cell with vacuum) on 16 vCPUs (Intel Xeon), summing to 91 min.", "Together these used 44 vCPU-hours.", "These runs were for 6 cuts of its faces together."]}}